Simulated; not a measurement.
{"formula": "LaCuOS", "space_group": "P4/nmm", "property": "point defect", "of": {"defect": "Zr on La's site"}, "method": {"name": "r²SCAN supercell at one k-point, searched from several starting structures in PBEsol, relaxed in VASP, given its energies by single points in our DFT code, corrected for its size, and set against HSE06's band edges", "program": "VASP 6.6.1 for the supercells' structures, with our DFT code for their energies, our DFT code for the band edges and the permittivity, and pydefect 0.10.1 for the correction", "known_error": "Twenty donors' levels were 0.15 eV from measured ones on average, but the seven deeper than 0.1 eV were 0.4 off and the worst 1.4; formation energies were 0.5 eV off for Schottky and Frenkel pairs, nearly all in halides, and a like calculation of neutral oxygen vacancies was 0.8 eV off. All those tests but the oxygen vacancies' had VASP's energies for the supercells, and not our DFT code's. The cells weren't relaxed again in our DFT code, which would usually change the energies only slightly. A capture's relaxation and emission peak are more sensitive to that."}, "notes": ["Charges from +1 to −1 were calculated, in a supercell of 64 atoms whose images lie 11.3 Å apart. There, at one mean-value k-point, away from Γ, VASP relaxed ten defect structures with PBEsol, and then, with r²SCAN, the best at each charge that the defect held. A relaxation stops, often at its first step in the second functional, once it is predicted to gain under 4 meV more in the first or 8 meV in the second, and that gain is counted. One that runs out of steps may have up to 50 meV left. The size correction (after Kumagai and Oba) uses a static permittivity of 17 to 23 by axis.", "Each charge's spin was chosen at a k-point that splits degenerate levels, and in PBEsol unless another came close there, so a higher one may be the true one. Only the nearest neighbours are listed, so longer bonds may be left out. HSE06 often makes so wide a gap too narrow, by a few tenths of an eV or, in the widest, by over 2 eV, so levels may lie further from one edge or both than is given, and one just inside the true gap may be missed. The edges' error also passes into the formation energies of charged states, and of those with a shallow or localised carrier.", "The remaining notes are on the crystal's structure and ground state.", "r²SCAN puts Cu's and Ag's filled d levels too high, so such a compound's gap is typically 0.6 to 1.1 eV too narrow, and can close."], "caution": "Some of these results are doubtful; see the notes after them.", "values": {"host_band_gap_eV": 2.89, "stable_charges": [1, 0, -1], "transition_levels": [{"charges": "+1/0", "above_valence_band_eV": 1.6, "below_conduction_band_eV": 1.29}, {"charges": "0/-1", "above_valence_band_eV": 1.98, "below_conduction_band_eV": 0.92}], "formation_energy_with_fermi_level_at_valence_band_top_eV": {"+1": -0.08, "0": 1.52, "-1": 3.49}, "formation_energy_with_fermi_level_in_mid_gap_eV": 1.36, "growth_for_these_energies": {"favours_the_defect": "most", "chemical_potentials_from_elements_at_0_K_eV": {"Zr": -5.05, "La": -5.14}, "in_equilibrium_with": ["elemental Cu", "solid ZrO₂ from the Materials Project", "solid LaCuS₂ from our own calculations"]}, "unpaired_electrons": {"+1": 0, "0": 1, "-1": 0}, "capture_of_a_carrier": {"charge_before": 0, "captures": "hole", "zero_phonon_line_eV": 1.6, "relaxation_energy_eV": 0.43, "mean_phonon_energy_meV": 30, "huang_rhys_factor": null, "classical_barrier_to_nonradiative_capture_eV": null, "emission_peak_if_radiative_eV": 1.17, "emission_width_at_300_K_eV": 0.37}}, "structure": {"origin_choice": 2, "cell": {"a": 3.98, "c": 8.536}, "sites": [["La", "2c", 0.25, 0.25, 0.3515], ["Cu", "2a", 0.75, 0.25, 0], ["O", "2b", 0.75, 0.25, 0.5], ["S", "2c", 0.25, 0.25, 0.8419]], "relaxed_in": "r²SCAN", "starting_structure": "a measured one from the Crystallography Open Database"}, "ground_state": {"method": "r²SCAN", "program": "our DFT code", "energy_above_hull_meV_per_atom": 0, "magnetic_order": "none"}, "notes_on_the_results": {"notes": ["Aligned by the mean electrostatic potential, HSE06's valence-band top lies 0.67 eV below r²SCAN's, and its conduction-band bottom 0.27 eV above r²SCAN's, whose gap is 1.96 eV with the supercell's settings. Unless it is said below, a deep level stays put while those edges move, so its depth changes by that edge's shift.", "The formation energies and levels are from single points in our DFT code with r²SCAN, at the same k-point, on the structures that VASP relaxed: the perfect cell's and the defect's at charges of +1, 0 and −1. The elements' energies are our DFT code's too, as the chemical potentials are. The structures, the spins, the orbitals that decide which states count and the relaxation that follows a capture are VASP's. So are r²SCAN's own gap and band edges above.", "At a charge of +1, it has 4 O at 2.04 Å, where La had 4 O at 2.36 Å and 4 S at 3.26 Å (of which 4 S are now 3.49 Å away), and lies 0.4 Å off the site, and 2 Cu atoms have moved 0.8 Å towards the defect's site. At a charge of 0, with one unpaired electron and 34% of the atoms' spin on one Zr, it has 4 O at 2.05 Å, where La had 4 O at 2.36 Å and 4 S at 3.26 Å (of which 4 S are now 3.62 Å away), and lies 0.5 Å off the site, and 2 Cu atoms have moved 1.1 Å towards the defect's site. At a charge of −1, it has 4 O at 2.06 Å, where La had 4 O at 2.36 Å and 4 S at 3.26 Å (of which 4 S are now 3.75 Å away), and lies 0.5 Å off the site, and 2 Cu atoms have moved 1.3 Å towards the defect's site.", "At a charge of 0 the defect can capture a hole from the valence-band top, which frees 1.60 eV. The atoms then move, by 3.9 amu^½ Å in mass-weighted distance, and give 0.43 eV to phonons, so the emission peaks at 1.17 eV. Of that relaxation, 0.15 eV is the correction for the cell's size, mostly for the ions' polarisation beyond it. The motion and its forces are only those within the cell. By the forces that set off that motion, the phonons' mean energy is 30 meV. That makes the band 0.27 eV wide at half its height in the cold, and 0.37 eV at 300 K. The classical barrier to capture and the Huang–Rhys factor are too sensitive to the small forces that were left on the initial structure to be given. Any error in HSE06's gap passes into these energies. Stiff modes rule the phonons' mean energy, so a Huang–Rhys factor made from it would be a lower bound. This isn't the light of a transition within Zr's own d or f shells, which wasn't calculated. In our tests in GaN, this method's emission peaks were 0.15 to 0.9 eV too low.", "Where Zr has a partly filled d or f shell, its levels are less sure, since r²SCAN misplaces such a shell. Much of the conduction-band bottom lies on La, whose 4f levels r²SCAN misplaces, so the defect's levels are less sure than usual.", "O₂ is taken as no richer than at 1000 K and 1 bar, and all else is at 0 K. With the Fermi level less than 0.08 eV above the valence-band top its energy is below zero, so it would form until it had pushed the Fermi level back."]}, "run_times": {"this_property": ["Our DFT code, r²SCAN single point (8 atoms, 64 k-points): 6 s on 4 vCPUs (AMD EPYC).", "Our DFT code, HSE06 single point (8 atoms, 64 k-points): 16 s on 16 vCPUs (AMD EPYC).", "Our DFT code, r²SCAN single point with band energies (8 atoms, 128 k-points, bands at 4 k-points): 6 s on 4 vCPUs (AMD EPYC).", "Our DFT code, r²SCAN DFPT Γ-point phonons, permittivity and Born charges with their ground state (8 atoms, 100 k-points, further k-points of its own for the field's response): 33 s on 16 vCPUs (AMD EPYC).", "pydefect, finite-size charge corrections, 11 runs: 2 to 4 s each on 4 vCPUs (AMD EPYC), summing to 31 s.", "Our DFT code, r²SCAN single point, 4 runs (64 atoms, 1 k-point): from 69 s (charged cell) to 2.9 min (spin-polarised) on 4 vCPUs (Intel Xeon), summing to 7.6 min.", "Its runs, timed or not, include those on the perfect crystal, and any on an element, but not those behind its hull of competing phases."]}}